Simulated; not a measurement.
{"material": "amorphous Al₅₈Si₃₇La₅ oxynitride with 40% N", "family": "silicate, aluminate and oxynitride glasses", "design": {"Al": 58, "Mg": 0, "Sr": 0, "La": 5, "Y": 0, "Sc": 0, "Ta": 0, "Ti": 0, "nitrogen": 40}, "nominal_atomic_percent": {"Al": 24.12, "Si": 15.39, "La": 2.08, "O": 35.04, "N": 23.36}, "method": "A learned potential (a NEP fitted to r²SCAN) cooled 16 melts of about 399 atoms from 3690 K at 7 K/ps in LAMMPS. Anions were kept from pairing in the melts, and any percentage of N in the name is of the anions. The densities and neighbours are the potential's, at 300 K, over the 16 that stayed amorphous. The mean coordination counts the anions around a cation, which lie within 2.4 Å of Al, 3.2 Å of La and 2.1 Å of Si, or 0.1 Å more for nitrogen. The neighbours are counted in the same way. The rest are means over small cells, which the potential quenched faster. r²SCAN in the DFT code relaxed the atoms without spin, in a cell whose volume the potential had set, and HSE06 was run on the result. A gap lies between a cell's highest filled and lowest empty levels at Γ, so tail and defect states count. The formation energy is from the elements' crystals and O₂ and N₂ molecules, with no correction. The quench is many orders of magnitude faster than any real melt's, and the glass has no hydrogen or pores, so a deposited film may be denser or lighter. This composition may crystallise, unmix or lose nitrogen when it is really melted.", "check_against_measurements": {"summary": "This method's density was compared with 56 measurements on bulk silicate, aluminate and oxynitride glasses, of which 23 were new after the potential's last refit. It was 4% low on average and 11% low at worst, in the only glass with Ta, and a change between two glasses was off by 3.7% (root mean square). Only one glass had Ti, and every one with nitrogen also had Mg, Sr, Sc, Y or La. The number density is the same quantity over the known mean mass, so it has the same errors. No deposited film was compared, and nor was any gap, formation energy or coordination number.", "properties": {"density": {"bar": "met", "least_change_taken_as_resolved": "8%"}, "number density": {"bar": "met", "least_change_taken_as_resolved": "8%"}}}, "density_g_per_cm3": {"mean": 3.157, "standard_error": 0.009}, "atoms_per_nm3": {"mean": 84.099, "standard_error": 0.182}, "mean_coordination": {"mean": 4.316, "standard_error": 0.011}, "formation_energy_ev_per_atom": {"mean": -2.264, "standard_error": 0.01}, "r2scan_gap_ev": {"mean": 3.121, "standard_error": 0.143}, "hse06_gap_ev": {"mean": 4.157, "standard_error": 0.102}, "each_glass_density_g_per_cm3": [3.16, 3.114, 3.137, 3.139, 3.143, 3.148, 3.169, 3.181, 3.153, 3.134, 3.179, 3.072, 3.203, 3.216, 3.174, 3.19], "neighbours": {"Al": {"O": {"number": 2.602, "distance_angstrom": 1.831}, "N": {"number": 1.659, "distance_angstrom": 1.905}}, "La": {"O": {"number": 5.195, "distance_angstrom": 2.61}, "N": {"number": 2.09, "distance_angstrom": 2.75}}, "Si": {"O": {"number": 1.67, "distance_angstrom": 1.662}, "N": {"number": 2.331, "distance_angstrom": 1.727}}}, "small_cells": {"asked": 6, "relaxed": 6, "with_hse06": 6, "whose_relaxation_ended_early": 0, "with_crystalline_order": 0}, "run_times": ["a learned potential's quench at 7 K/ps in LAMMPS, 4 melts to a run, 4 runs (399 atoms): 3,463 to 5,687 s each on 4 vCPUs (AMD EPYC, Intel Xeon).", "a learned potential's quench of 6 small cells in LAMMPS (77 atoms): 258 s on 4 vCPUs (AMD EPYC).", "r²SCAN relaxation, 6 runs (77 to 82 atoms): 13 to 50 s each on 16 vCPUs (AMD EPYC, Intel Xeon).", "r²SCAN single point, 6 runs (77 to 82 atoms): 6 to 18 s each on 16 vCPUs (AMD EPYC, Intel Xeon).", "HSE06 single point, 6 runs (77 to 82 atoms): 11 to 38 s each on 16 vCPUs (AMD EPYC, Intel Xeon)."]}